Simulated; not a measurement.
{"formula": "MnSn(BO3)2", "space_group": "R-3", "property": "phonon spectrum", "method": {"name": "harmonic phonons by finite displacements in r²SCAN+U", "program": "The DFT code for the forces and phonopy 4.13 for the interpolation, with our own scripts for the force constants and sums", "known_error": "In our tests of r²SCAN on magnetic insulators, mostly with a U, the highest optical frequency at Γ, without any longitudinal shift, was typically 1% from the measured one and at worst 35% (17 crystals), and the entropy, which lacks the spins' part, up to 22% too low (4)."}, "notes": ["The force constants are from frozen waves at 8 distinct wavevectors, on a superlattice that is at least 9 Å across. One 10.5 Å across wasn't run, since it might have passed our limits on one calculation's memory, time or number of runs.", "Its magnetic state has less symmetry than its space group, as has any distortion that comes with it, which can split modes, and where it makes two kinds of one named point, the softer is listed.", "The LO–TO splitting is from Born charges and ε∞ found by perturbation theory with PBEsol+U, on the crystal as relaxed in PBEsol+U, with a U of 3.9 eV on Mn, so the longitudinal modes and the highest frequency are less sure than the rest.", "The optical frequencies at Γ are without the shift of the longitudinal modes.", "On a superlattice under 10 Å across the displacements may be off by 5% or more, since it has few of the long waves on which they rest.", "The sums over the modes are given whether or not the crystal survives to each temperature, and leave out anharmonicity, thermal expansion and the spins' part.", "An instability between the calculated wavevectors could be missed, as could a weak one to a uniform strain.", "The Debye temperature is that of a Debye spectrum with the same mean frequency, and can lie far from the usual one, which rests on the sound waves.", "The dispersion's lines are in the reciprocal axes of the conventional cell, and run from Γ up to the wave that doubles the primitive cell. A point with * is interpolated, which is least sure for the lowest branches, and can make a real mode imaginary. At ζ = 0 the longitudinal modes have their shift for that direction. On a superlattice under 10 Å across, a low mode with * can be off by half or more, as one was in our test of HfVGe. The moments make some equivalent directions unlike. Each line is only one of those, and its indices don't say which.", "Wavevectors q are in the reciprocal axes of the conventional cell.", "The values leave out spin–orbit coupling.", "The remaining notes are on the crystal's structure and ground state.", "In our tests on oxides of divalent Mn or Ni, the gap in r²SCAN with a U was mostly too narrow, by up to 1.8 eV.", "r²SCAN+U can choose the wrong magnetic order, or give one to a crystal that really has none."], "values": {"has_imaginary_modes": false, "highest_frequency_cm-1": 1383, "optical_frequencies_at_gamma_cm-1": [174, 174, 192, 227, 227, 239, 239, 266, 313, 368, 368, 380, 380, 416, 463, 645, 645, 666, 666, 713, 738, 945, 950, 1238, 1238, 1239, 1239], "highest_longitudinal_frequency_at_gamma_cm-1": 1383, "frequencies_at_zone_boundary_cm-1": {"q = (0, 0, 3/2)": [87, 87, 144, 144, 154, 214, 235, 235, 246, 246, 294, 298, 364, 364, 382, 382, 450, 460, 651, 651, 660, 660, 754, 767, 949, 949, 1232, 1232, 1246, 1246], "q = (0, 1/2, 1)": [104, 130, 138, 155, 190, 203, 230, 230, 253, 282, 288, 317, 345, 389, 412, 417, 418, 426, 629, 635, 654, 665, 725, 731, 947, 950, 1241, 1268, 1284, 1350], "q = (1/2, 0, 1/2)": [121, 137, 155, 167, 188, 193, 200, 222, 270, 276, 288, 309, 360, 371, 386, 410, 427, 432, 627, 635, 659, 669, 726, 728, 948, 949, 1245, 1267, 1305, 1350]}, "dispersion_cm-1": {"(ζ, 0, 0)": {"ζ = 0": [0, 0, 0, 174, 182, 192, 227, 239, 239, 254, 266, 313, 368, 380, 380, 416, 440, 463, 645, 645, 666, 675, 713, 738, 945, 950, 1238, 1239, 1239, 1383], "ζ = 3/4*": [93, 97, 134, 168, 176, 205, 219, 244, 252, 271, 286, 303, 367, 371, 395, 416, 418, 440, 634, 651, 655, 664, 735, 742, 945, 949, 1236, 1259, 1277, 1308], "ζ = 3/2": [104, 130, 138, 155, 190, 203, 230, 230, 253, 282, 288, 317, 345, 389, 412, 417, 418, 426, 629, 635, 654, 665, 725, 731, 947, 950, 1241, 1268, 1284, 1350]}, "(ζ, ζ, 0)": {"ζ = 0": [0, 0, 0, 174, 182, 192, 227, 239, 239, 254, 266, 313, 368, 380, 380, 416, 440, 463, 645, 645, 666, 675, 713, 738, 945, 950, 1238, 1239, 1239, 1383], "ζ = 1/3*": [122, 140, 142, 165, 199, 203, 210, 214, 269, 278, 300, 304, 363, 373, 380, 412, 425, 431, 635, 638, 650, 660, 727, 727, 950, 950, 1259, 1266, 1300, 1342], "ζ = 1/2": [104, 130, 138, 155, 190, 203, 230, 230, 253, 282, 288, 317, 345, 389, 412, 417, 418, 426, 629, 635, 654, 665, 725, 731, 947, 950, 1241, 1268, 1284, 1350]}, "(0, 0, ζ)": {"ζ = 0": [0, 0, 0, 174, 174, 227, 227, 239, 239, 255, 279, 313, 368, 368, 380, 380, 452, 463, 645, 645, 666, 666, 738, 771, 945, 952, 1238, 1239, 1239, 1239], "ζ = 3/4*": [54, 54, 97, 163, 163, 226, 226, 241, 247, 247, 284, 308, 365, 365, 382, 382, 451, 462, 648, 648, 664, 664, 745, 770, 946, 951, 1234, 1234, 1244, 1244], "ζ = 3/2": [87, 87, 144, 144, 154, 214, 235, 235, 246, 246, 294, 298, 364, 364, 382, 382, 450, 460, 651, 651, 660, 660, 754, 767, 949, 949, 1232, 1232, 1246, 1246]}}, "density_of_states": {"bin_width_cm-1": 100, "percent_of_modes": [2, 16, 19, 12, 11, 0, 13, 7, 0, 7, 0, 0, 10, 3]}, "mean_frequency_cm-1": 532, "mean_frequency_by_element_cm-1": {"Mn": 184, "Sn": 208, "B": 901, "O": 521}, "debye_temperature_of_the_mean_frequency_K": 1020, "widest_gap_cm-1": 279, "branch_groups": [{"branches": 12, "range_cm-1": [0, 317], "kinetic_energy_percent": {"O": 50, "Mn": 24, "Sn": 21}}, {"branches": 6, "range_cm-1": [345, 463], "kinetic_energy_percent": {"O": 78, "B": 13}}, {"branches": 4, "range_cm-1": [627, 675], "kinetic_energy_percent": {"O": 92}}, {"branches": 2, "range_cm-1": [713, 771], "kinetic_energy_percent": {"B": 68, "O": 32}}, {"branches": 2, "range_cm-1": [944, 952], "kinetic_energy_percent": {"O": 99}}, {"branches": 4, "range_cm-1": [1231, 1383], "kinetic_energy_percent": {"B": 74, "O": 26}}], "zero_point_energy_meV_per_atom": 98.9, "vibrational_free_energy_meV_per_atom": {"50 K": 99, "100 K": 98, "200 K": 92, "298 K": 80, "600 K": 13, "1000 K": -127}, "vibrational_entropy_J_per_K_mol_atoms": {"50 K": 0.6, "100 K": 3.0, "200 K": 9.0, "298 K": 14.5, "600 K": 27.5, "1000 K": 38.9}, "isochoric_heat_capacity_J_per_K_mol_atoms": {"50 K": 1.6, "100 K": 5.7, "200 K": 11.9, "298 K": 15.7, "600 K": 21.1, "1000 K": 23.3}, "isochoric_specific_heat_at_298_K_J_per_g_K": 0.537, "mean_on_site_force_constant_N_per_m": {"Mn": 126, "Sn": 426, "B": 620, "O": 341}, "rms_displacement_along_one_axis_at_298_K_Å": {"Mn": 0.076, "Sn": 0.059, "B": 0.069, "O": 0.077}, "rms_displacement_along_one_axis_at_0_K_Å": {"Mn": 0.043, "Sn": 0.03, "B": 0.051, "O": 0.054}, "rms_displacement_by_axis_at_298_K_Å": {"Mn": {"c": 0.076, "perpendicular to c": 0.076}, "Sn": {"c": 0.064, "perpendicular to c": 0.056}, "B": {"c": 0.076, "perpendicular to c": 0.065}, "O": {"c": 0.088, "perpendicular to c": 0.07}}}, "structure": {"cell": {"a": 4.784, "c": 15.337}, "sites": [["Mn", "3a", 0, 0, 0], ["Sn", "3b", 0, 0, 0.5], ["B", "6c", 0, 0, 0.2449], ["O", "18f", 0.0132, 0.2941, 0.2459]], "relaxed_in": "r²SCAN+U (U = 1.7 eV on Mn)", "starting_structure": "a measured one from the Crystallography Open Database"}, "ground_state": {"method": "r²SCAN+U", "program": "dft", "energy_above_hull_meV_per_atom": 0, "magnetic_order": "antiferromagnetic"}, "notes_on_the_results": {"notes": ["The zone's boundary is listed only where a wave doubles the cell. The softest mode there has 59% of its kinetic energy on Sn and 34% on O, and moves the atoms mostly perpendicular to c. Sn moves furthest.", "The forces are those of its calculated antiferromagnetic order at 0 K."]}, "run_times": {"this_property": ["r²SCAN+U single point, 153 runs (spin-polarised): from 11 s (20 atoms, 108 k-points) to 46 s (40 atoms, 54 k-points) on 16 vCPUs (AMD EPYC), summing to 60 min.", "PBEsol+U single point (20 atoms, 48 k-points, spin-polarised): 11 s on 4 vCPUs (AMD EPYC).", "PBEsol+U single point (20 atoms, 200 k-points, spin-polarised): 13 s on 16 vCPUs (AMD EPYC).", "PBEsol+U relaxation (20 atoms, 48 k-points, spin-polarised, 6 steps): 9 s on 16 vCPUs (AMD EPYC).", "PBEsol+U single point with band energies, 2 runs (20 atoms, 200 k-points, spin-polarised): 21 s (bands at 186 k-points) and 21 s (bands at 22 k-points) on 16 vCPUs (AMD EPYC).", "PBEsol+U DFPT permittivity and Born charges with their ground state (20 atoms, 72 k-points, 288-point k-mesh for the field's response in a reduced basis, spin-polarised): 11 min on 16 vCPUs (AMD EPYC).", "phonopy, phonon spectrum and thermal properties from given force constants (10 atoms): 5 s on 4 vCPUs (Intel Xeon).", "phonopy, phonon density of states from given force constants (10 atoms): 3 s on 4 vCPUs (Intel Xeon).", "phonopy, phonon dispersion from given force constants (10 atoms): 1 s on 4 vCPUs (Intel Xeon).", "Together these used 19 vCPU-hours."]}}